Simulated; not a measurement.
{"formula": "Tb2GeB2O8", "space_group": "Pbcn", "property": "elastic stiffness", "method": {"name": "r²SCAN, from the stresses under strains of about 1% with the atoms relaxed, at 0 K", "program": "our DFT code", "known_error": "In our tests of r²SCAN on semiconductors and insulators without moments, the bulk modulus was typically 6% from the measured one (167 crystals), and the shear modulus 4%, mostly too high (57)."}, "notes": ["The constants are the independent ones, in Voigt's notation, with x along a and y in the plane of a and b.", "The first three moduli are a polycrystal's, as Hill's means of Reuss's and Voigt's bounds, and they give the sound speeds and the Debye temperature. The hydrostatic bulk modulus is a single crystal's, in the limit of zero pressure. The minimum conductivity is Cahill's estimate of what vibrations alone would carry in the same solid fully disordered, at high temperature, and isn't the crystal's.", "An elastically stable crystal can still have unstable vibrations.", "With 4f held in the core, any softening from those electrons' order or their response to a strain is left out. In our tests on 19 such crystals of trivalent lanthanides, eight of them elements, the bulk modulus was typically 4% from the measured one.", "The remaining notes are on the crystal's structure and ground state.", "Tb is calculated as trivalent, with its 4f electrons held in the core, so their moment and levels are left out. Its PAW file is pslibrary's, regenerated with an added f projector that was set by agreement with VASP.", "Tb's filled 4f level can really lie above the anions' bands, and narrow the gap greatly.", "The gap in r²SCAN is usually too narrow, unless a real 4f level lies inside it."], "values": {"bulk_modulus_GPa": 151, "shear_modulus_GPa": 81.4, "young_modulus_GPa": 207, "poisson_ratio": 0.27, "elastically_stable": true, "elastic_constants_GPa": {"C11": 341, "C12": 119, "C13": 94.9, "C22": 273, "C23": 87.6, "C33": 194, "C44": 78.0, "C55": 72.9, "C66": 93.2}, "density_g_per_cm3": 6.59, "hydrostatic_bulk_modulus_GPa": 146, "bulk_modulus_bounds_GPa": [146, 157], "shear_modulus_bounds_GPa": [80.2, 82.6], "universal_anisotropy_index": 0.23, "bulk_over_shear_modulus": 1.86, "young_moduli_along_x_y_z_GPa": [270, 214, 154], "linear_compressibilities_along_x_y_z_per_TPa": [1.23, 1.94, 3.68], "longitudinal_sound_speed_km_per_s": 6.28, "transverse_sound_speed_km_per_s": 3.52, "mean_sound_speed_km_per_s": 3.91, "debye_temperature_K": 532, "minimum_lattice_thermal_conductivity_W_per_m_K": 1.5}, "structure": {"cell": {"a": 13.43, "b": 4.39, "c": 9.239}, "sites": [["Tb", "8d", 0.1401, 0.0413, 0.0256], ["Ge", "4c", 0, 0.5734, 0.25], ["B", "8d", 0.2002, 0.4698, 0.2971], ["O", "8d", 0.0043, 0.2034, 0.9033], ["O", "8d", 0.107, 0.3386, 0.2324], ["O", "8d", 0.1921, 0.4622, 0.4522], ["O", "8d", 0.2143, 0.2141, 0.7418]], "relaxed_in": "r²SCAN", "starting_structure": "a measured one from the Crystallography Open Database"}, "ground_state": {"method": "r²SCAN", "program": "our DFT code", "energy_above_hull_meV_per_atom": 0, "magnetic_order_without_4f_moments": "none"}, "run_times": {"this_property": ["Our DFT code, r²SCAN relaxation in a fixed cell for the elastic constants, 7 runs (52 atoms, 40 k-points): from 20 s (3 steps) to 2.2 min (6 steps) on 16 vCPUs, summing to 9.0 min."]}}